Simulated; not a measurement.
{"formula": "PdTe2", "space_group": "P-3m1", "property": "relaxed structure and ground state", "method": {"name": "r²SCAN+D4", "program": "dft", "in_general": "The crystal is relaxed with density functional theory in a plane-wave PAW code, using r²SCAN+D4, with spin. That is r²SCAN, a meta-GGA functional, with the D4 correction for dispersion forces. DFT starts from a learned potential's guess (PET-MAD or PET-OMat) where that lies near the starting structure, and from the starting structure too where the guess goes far. A few collinear magnetic orders are tried wherever a moment survives, and the relaxation keeps the starting symmetry unless such an order lowers it. All this is at 0 K, for perfectly ordered crystals, without zero-point energy, spin–orbit coupling or a Hubbard U. D4 adds an attraction between pairs of atoms, whose strength goes by their elements, their numbers of neighbours and their estimated charges, and a term for triples. For many elements the pairs' strength can change abruptly with the number of neighbours, which put steps of up to 40 meV per atom in the energies of their measured crystals as we scaled the cells. Such steps turned up with Be, Na, Mg, K, Ca, Cr, Mn, Fe, Co, Ni, Rb, Sr, Tc, Ru, Pd, In, Sn, Cs, Ba, Eu, Re, Os, Tl and Pb, though seldom with some of them. Smaller ones, of up to about 7 meV per atom, also turned up with some of the other elements, most often Mo and W."}, "notes": ["The dispersion term of r²SCAN+D4 can change abruptly with an atom's number of neighbours. As we scaled measured crystals' cells, this put steps of up to 23 meV per atom in the energies of some with Pd. We didn't check this crystal or its elements' references for such a step. One could make its cell and energy wrong."], "values": {"volume_Å3_per_atom": 24.57, "density_g_per_cm3": 8.15, "formation_energy_eV_per_atom": -0.352, "band_gap_eV": 0.0, "magnetic_order": "none"}, "structure": {"cell": {"a": 4.056, "c": 5.174}, "sites": [["Pd", "1a", 0, 0, 0], ["Te", "2d", "1/3", "2/3", 0.2649]], "relaxed_in": "r²SCAN+D4", "starting_structure": "a measured one from the Crystallography Open Database", "before_relaxation": {"space_group": "P-3m1", "cell": {"a": 4.024, "c": 5.113}, "sites": [["Pd", "1a", 0, 0, 0], ["Te", "2d", "1/3", "2/3", 0.2663]]}}, "measured": ["Measured at 113 K: a = 4.024 Å and c = 5.113 Å (Pell et al., Acta Crystallographica C, 1996; COD 2004955). The relaxed volume is 2.8% larger. In the measured cell, the relaxed fractional coordinates put every atom within 0.01 Å of its measured place."], "notes_on_the_results": {"notes": ["Relaxed PdTe₂: space group P-3m1, 3 atoms in the primitive cell, 24.57 Å³ per atom, 8.15 g/cm³", "Neighbours: Pd has 6 Te at 2.71 Å [PdTe₆ octahedron, angles 83 to 97°]. Te has 3 Pd at 2.71 Å.", "The strongest bonds, judged by their lengths, form layers, and the shortest contact between those is Te–Te at 3.38 Å.", "Formation energy: −0.352 eV per atom, from fcc Pd (space group Fm-3m, ferromagnetic in r²SCAN+D4, unlike the real metal; the moments lower it by about 10 meV per atom) and trigonal Te (space group P3_121).", "Magnetism: no moments. No lower state came from starting with parallel or opposed spins.", "Band gap (r²SCAN+D4): none, so it is a metal. The density of states at the Fermi level, averaged over about 0.1 eV, is 0.47 per eV per atom."]}, "run_times": {"this_calculation": ["r²SCAN+D4 single point, 10 runs: from 4 s (3 atoms, 525 k-points, light settings) to 12 s (6 atoms, 288 k-points, spin-polarised, light settings) on 4 vCPUs, summing to 78 s.", "r²SCAN+D4 relaxation (3 atoms, 486 k-points, 5 steps): 18 s on 4 vCPUs (Intel Xeon).", "r²SCAN+D4 relaxation (3 atoms, 3,328 k-points, 6 steps): 12 s on 16 vCPUs (Intel Xeon).", "r²SCAN+D4 single point with band energies (3 atoms, 800 k-points, bands at 359 k-points): 8 s on 4 vCPUs (AMD EPYC).", "Together these used 10 vCPU-minutes."]}}